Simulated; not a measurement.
{"formula": "Rb2AlH2F3", "space_group": "Cmmm", "property": "band gap", "method": {"name": "HSE06, without phonons or spin–orbit coupling, but for the values that name the coupling", "program": "dft"}, "structure": {"cell": {"a": 8.458, "b": 8.938, "c": 3.818}, "sites": [["Rb", "4e", 0.25, 0.25, 0], ["Al", "2c", 0.5, 0, 0.5], ["H", "4h", 0.2994, 0, 0.5], ["F", "2b", 0.5, 0, 0], ["F", "4j", 0, 0.2963, 0.5]], "relaxed_in": "r²SCAN", "starting_structure": "a calculated one, made by putting other elements into a structure from the Materials Project or the Crystallography Open Database and relaxing it with the learned potential PET-OMat"}, "values": {"band_gap_eV": 5.75, "gap_type": "direct", "valence_top_at": "Γ", "conduction_bottom_at": "Γ", "least_direct_gap_eV": 5.75, "band_gap_with_spin_orbit_eV": 5.75}, "ground_state": {"method": "r²SCAN", "program": "dft", "energy_above_hull_meV_per_atom": 27, "band_gap_eV": 5.01, "magnetic_order": "none"}, "notes_on_the_results": {"notes": ["Spin–orbit coupling doesn't change the gap in r²SCAN on this structure, and so is taken not to change HSE06's."], "on_the_method": {"known_error": "In our tests on ten ionic halides to which it gave 4 to 6 eV, HSE06 was 1.1 to 2.6 eV narrower than the measured band gap."}}, "run_times": {"this_property": ["HSE06 single point with band energies (8 atoms, 45 k-points, bands at 7 k-points): 10 s on 16 vCPUs (Intel Xeon).", "r²SCAN+SOC single point with band energies (8 atoms, 64 k-points, with a search for the band edges over many further k-points): 5 s on 16 vCPUs (Intel Xeon).", "Together these used 4.0 vCPU-minutes.", "Of these, the runs added for a study of the band edges with spin–orbit coupling (methods run: r²SCAN+SOC) used 80 vCPU-seconds.", "A calculation may also rest on runs that weren't added for it."]}}